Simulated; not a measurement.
{"molecule": "MoCl2(OEt)", "what": "How dichloro(ethoxo)molybdenum ionises, takes up an electron and breaks into ions, in the gas", "formula": "C2H5Cl2MoO", "ligands": {"OEt": "ethoxo"}, "about": "Each species is calculated as one molecule in vacuum, in its lowest form found. Molecules are chosen to fill series, and some have never been made.", "series": ["The ions of MCl2(OEt), in the gas", "The ions of MoCl2X, in the gas", "The ions of MoClₙ(OEt), in the gas", "Ions by the loss of Cl from MCl2(OEt), in the gas", "Ions by the loss of Cl from MoCl2X, in the gas", "Ions by the loss of Cl from MoClₙ(OEt), in the gas", "Ions by the loss of OEt from MCl2(OEt), in the gas", "Ions by the loss of X from MoCl2X, in the gas", "Ions by the loss of OEt from MoClₙ(OEt), in the gas"], "method": {"program": "PySCF 2.15.1, with density fitting. Our own code converges most of its orbitals, by direct minimisation, moves the atoms, and does some of its sums in a faster order.", "structures": "Relaxed in ωB97X-D3(BJ) and def2-TZVP (def2-SVP on C and H past 12 atoms), with core potentials beyond Kr, and with diffuse s and p functions for an anion. Differences of its forces gave the harmonic vibrations. Hirshfeld's charges and spins rest on spherical, spin-restricted Hartree–Fock atoms in their ground configurations, with fractional fillings.", "search": "A neutral's shapes, conformers and spins were searched with the learned potential OrbMol-v2, and then with DFT. Each ion was relaxed in its likely spins, first in def2-SVP, from the neutral's structure, from forms that the potential proposed and, with up to 8 atoms, from stretched and bent ones. It's the lowest form that any start reached, even if its bonds changed. Other isomers weren't searched for, and may lie lower.", "energies": "Differences of single points on those structures, with all electrons and scalar relativity (X2C), in x2c-TZVPPall with diffuse s, p and d functions (on H, x2c-TZVPall with a diffuse s). Each electronic state is the lowest found in ωB97X-D3(BJ), and the other methods start from it. Open shells are unrestricted, and so is a singlet where that was found to lower it. The main method is ωB97M-V, whose VV10 term is added after convergence, and B2GP-PLYP is a double hybrid. Each species has the spin that is lowest in ωB97M-V, unless all three other functionals put another lower. PBE0, and r²SCAN more so, tend to spread a hole or an extra electron too widely, which makes such ions too stable. An anion counts only if it holds its electron, in ωB97M-V and at its own structure, since the energy of one that doesn't depends on the basis.", "CCSD(T)": "On BHandHLYP's determinant of the same state, in x2c-QZVPPall with diffuse s to f functions (on H, x2c-TZVPPall with diffuse s and p). The empty orbitals are cut to the natural ones with fillings over about 10⁻⁴, and MP2 adds the rest. The valence is correlated, with the outer core of groups 1 to 12 and the filled d shell of groups 13 and 14. It isn't extrapolated to a complete basis.", "shared_terms": "Every method's value includes the same spin–orbit shift, from two-component X2C with Boettger's screening, in a split-valence basis, with 30% exact and 70% non-collinear Slater exchange, whose spin part is scaled where a transition metal's spin would otherwise change. In tests that scaling itself lowered a state by up to 0.14 eV (2% of an ionisation energy), and which states had it isn't recorded. The shift can also miss much of a degenerate level's lowering, which matters most in small radicals of heavy metals. Adiabatic values and thresholds are for 0 K, with the same unscaled zero-point energies. Vertical ones have none. An affinity is positive where the anion lies below the neutral.", "neutrals_whose_search_was_refined_in_PBE0-D3(BJ)_in_dft": ["MoCl2", "OEt"]}, "checks_against_measurements": ["On 24 measured vertical ionisation energies of transition metals' compounds (d⁰ and d¹⁰ halides and oxides, metallocenes and two carbonyls), ωB97M-V is off by a mean of 0.22 eV (2.3%), which passes the limit of 5% that was set beforehand, as do its trends. It had no case like this one, so this counts as unchecked.", "On 23 measured adiabatic ionisation energies of transition metals' compounds (small oxides, carbonyls, Cp compounds and three monofluorides), ωB97M-V is off by a mean of 0.22 eV (2.9%), which passes the limit of 5% that was set beforehand, as do its trends. It had no case like this one, so this counts as unchecked.", "On 36 measured adiabatic electron affinities of transition metals' compounds (mostly oxides and carbonyls, with only two halides), ωB97M-V is off by a mean of 0.20 eV (9.8%), which passes the limit of 12% that was set beforehand, as do its trends. It had no case like this one, so this counts as unchecked.", "On 14 measured vertical detachment energies (two thirds of them of metal halides' closed-shell anions), ωB97M-V is off by a mean of 0.13 eV (2.7%), but that is too few to judge. It gave no value for 1 more. Its mean signed error is -2.0%, and its largest is 0.22 eV. Its differences between related molecules are 17% off, and 5 of the 5 that are clearly not zero have the right sign. The other methods' mean errors are PBE0-D3(BJ) 11.1% on 14, r²SCAN-D4 15.0% on 14, B2GP-PLYP-D3(BJ) 5.4% on 14, CCSD(T) 1.2% on 14.", "On 16 measured thresholds of dissociative ionisation (of halomethanes, three hydrides and three carbonyls), ωB97M-V is off by a mean of 0.25 eV (2.1%), which passes the limit of 3% that was set beforehand, as do its trends. It had no case like this one, so this counts as unchecked.", "Vertical affinities and the other thresholds have no check of their own."], "check_of_the_search": "120 of these molecules, of up to 25 atoms, were drawn at random and calculated again from other starts, with twice the search. Of 63 main-group ones, 59 kept their ionisation energies and adiabatic affinity within 0.05 eV (about 0.5% of an ionisation energy), and in 1 a value changed by over 0.2 eV or only one search found the ion. Of 57 with a transition metal, 54 kept their ionisation energies and adiabatic affinity within 0.05 eV (about 0.5% of an ionisation energy), and in none a value changed by over 0.2 eV or only one search found the ion.", "check_in_a_second_code": "Psi4 1.11 repeated ωB97M-V's single points for 56 small molecules drawn at random, from its own first guess and with no search for the electronic state. Of 99 adiabatic ionisation energies and affinities, 88 agree within 0.02 eV (about 0.2% of an ionisation energy, or 1% of an affinity), and 9 differ by over 0.1 eV. In 8 of those Psi4's total energies are the higher, as they would be if it stopped in a higher state. The median difference is 0.3 meV. ", "doubts": ["Some of these results are doubtful; see the notes after them."], "ionisation": {"vertical_ionisation_energy": {"eV": {"ωB97M-V": 8.6, "PBE0-D3(BJ)": 8.49, "r²SCAN-D4": 8.23, "B2GP-PLYP-D3(BJ)": 8.36, "CCSD(T)": 8.46}, "agreement": "They agree on its sign, and span 0.37 eV (4% of ωB97M-V's).", "of_which_eV": {"spin–orbit": -0.03}}, "adiabatic_ionisation_energy": {"eV": {"ωB97M-V": 7.96, "PBE0-D3(BJ)": 7.85, "r²SCAN-D4": 7.68, "B2GP-PLYP-D3(BJ)": 7.71, "CCSD(T)": 7.83}, "agreement": "They agree on its sign, and span 0.28 eV (4% of ωB97M-V's).", "of_which_eV": {"zero-point": 0.0, "spin–orbit": 0.0}}, "the_ion's_relaxation_from_the_neutral's_structure_in_ωB97M-V_eV": -0.67, "the_orbital_that_is_emptied_in_ωB97M-V": {"percent_on": {"Mo 4d": 72, "Cl 3p": 10, "O 2p": 10}, "rms_radius_Å": 1.5, "without_that_electron_it_is_a": "triplet"}}, "attachment": {"vertical_electron_affinity": {"eV": {"ωB97M-V": 0.97, "PBE0-D3(BJ)": 0.8, "r²SCAN-D4": 0.77, "B2GP-PLYP-D3(BJ)": 0.9, "CCSD(T)": 0.97}, "agreement": "They agree on its sign, and span 0.20 eV (21% of ωB97M-V's).", "of_which_eV": {"spin–orbit": 0.01}}, "adiabatic_electron_affinity": {"eV": {"ωB97M-V": 1.72, "PBE0-D3(BJ)": 1.62, "r²SCAN-D4": 1.57, "B2GP-PLYP-D3(BJ)": 1.6, "CCSD(T)": 1.7}, "agreement": "They agree on its sign, and span 0.15 eV (9% of ωB97M-V's).", "of_which_eV": {"zero-point": 0.04, "spin–orbit": 0.0}}, "anion's_vertical_detachment_energy": {"eV": {"ωB97M-V": 2.64, "PBE0-D3(BJ)": 2.6, "r²SCAN-D4": 2.51, "B2GP-PLYP-D3(BJ)": 2.56, "CCSD(T)": 2.63}, "agreement": "They agree on its sign, and span 0.13 eV (5% of ωB97M-V's).", "of_which_eV": {"spin–orbit": 0.0}}, "the_ion's_relaxation_from_the_neutral's_structure_in_ωB97M-V_eV": -0.71, "the_extra_electron's_orbital_in_the_relaxed_anion_in_ωB97M-V": {"percent_on": {"Mo 4d": 67, "Cl 3p": 16, "O 2p": 5, "Mo 5s": 4, "beyond the free atoms' filled and partly filled shells": 5}, "rms_radius_Å": 1.6, "without_that_electron_it_is_a": "quartet"}}, "breaking": {"a_threshold_is": "The least energy that an electron has to bring, for two parts at rest in their lowest forms. An ion can appear later than that, since no barrier or rate of breaking is calculated, and attachment happens only at the molecule's resonances, which aren't calculated either. A negative threshold means that the step gives out energy. To break a bond into neutrals or an ion pair, an electron usually has to excite the molecule first, which can take several eV more than the energy given. Only the breaks that are listed were calculated, and another, such as one within a ligand or the loss of H2 or HX, may need less.", "breaks": [{"parts": [{"species": "MoCl(OEt)", "name": "chloro(ethoxo)molybdenum", "spins": {"MoCl(OEt)": "quintet", "MoCl(OEt)⁺": "quartet", "MoCl(OEt)⁻": "sextet"}, "in_ωB97M-V_eV": {"adiabatic ionisation energy": 7.34, "adiabatic electron affinity": 1.41}}, {"species": "Cl", "name": "chlorine atom", "spins": {"Cl": "doublet", "Cl⁺": "triplet", "Cl⁻": "singlet"}, "in_ωB97M-V_eV": {"adiabatic ionisation energy": 12.99, "adiabatic electron affinity": 3.59}}], "thresholds": [{"bond dissociation energy at 0 K": "MoCl2(OEt) → MoCl(OEt) + Cl", "eV": {"ωB97M-V": 4.24, "PBE0-D3(BJ)": 4.22, "r²SCAN-D4": 4.29, "B2GP-PLYP-D3(BJ)": 4.27, "CCSD(T)": 4.21}, "agreement": "They agree on its sign, and span 0.08 eV (2% of ωB97M-V's).", "of_which_eV": {"zero-point": -0.05, "spin–orbit": -0.04}}, {"dissociative ionisation": "e⁻ + MoCl2(OEt) → MoCl(OEt)⁺ + Cl + 2 e⁻", "eV": {"ωB97M-V": 11.58, "PBE0-D3(BJ)": 11.51, "r²SCAN-D4": 11.48, "B2GP-PLYP-D3(BJ)": 11.44, "CCSD(T)": 11.45}, "agreement": "They agree on its sign, and span 0.14 eV (1% of ωB97M-V's).", "of_which_eV": {"zero-point": -0.03, "spin–orbit": -0.04}, "dissociation_energy_of_MoCl2(OEt)⁺_into_these_in_ωB97M-V_eV": 3.62}, {"dissociative ionisation": "e⁻ + MoCl2(OEt) → MoCl(OEt) + Cl⁺ + 2 e⁻", "eV": {"ωB97M-V": 17.23, "PBE0-D3(BJ)": 17.19, "r²SCAN-D4": 17.32, "B2GP-PLYP-D3(BJ)": 17.16, "CCSD(T)": 17.11}, "agreement": "They agree on its sign, and span 0.21 eV (1% of ωB97M-V's).", "of_which_eV": {"zero-point": -0.05, "spin–orbit": -0.01}, "dissociation_energy_of_MoCl2(OEt)⁺_into_these_in_ωB97M-V_eV": 9.27}, {"dissociative attachment": "e⁻ + MoCl2(OEt) → MoCl(OEt)⁻ + Cl", "eV": {"ωB97M-V": 2.83, "PBE0-D3(BJ)": 2.77, "r²SCAN-D4": 2.88, "B2GP-PLYP-D3(BJ)": 2.87, "CCSD(T)": 2.71}, "agreement": "They agree on its sign, and span 0.17 eV (6% of ωB97M-V's).", "of_which_eV": {"zero-point": -0.1, "spin–orbit": -0.04}, "dissociation_energy_of_MoCl2(OEt)⁻_into_these_in_ωB97M-V_eV": 4.55}, {"dissociative attachment": "e⁻ + MoCl2(OEt) → MoCl(OEt) + Cl⁻", "eV": {"ωB97M-V": 0.66, "PBE0-D3(BJ)": 0.7, "r²SCAN-D4": 0.72, "B2GP-PLYP-D3(BJ)": 0.76, "CCSD(T)": 0.68}, "agreement": "They agree on its sign, and span 0.10 eV (15% of ωB97M-V's).", "of_which_eV": {"zero-point": -0.05, "spin–orbit": 0.0}, "dissociation_energy_of_MoCl2(OEt)⁻_into_these_in_ωB97M-V_eV": 2.37}, {"ion pair": "e⁻ + MoCl2(OEt) → MoCl(OEt)⁺ + Cl⁻ + e⁻", "eV": {"ωB97M-V": 7.99, "PBE0-D3(BJ)": 7.99, "r²SCAN-D4": 7.91, "B2GP-PLYP-D3(BJ)": 7.93, "CCSD(T)": 7.93}, "agreement": "They agree on its sign, and span 0.08 eV (1% of ωB97M-V's).", "of_which_eV": {"zero-point": -0.03, "spin–orbit": 0.0}}]}, {"parts": [{"species": "MoCl2", "name": "molybdenum dichloride", "spins": {"MoCl2": "quintet", "MoCl2⁺": "quartet", "MoCl2⁻": "sextet"}, "in_ωB97M-V_eV": {"adiabatic ionisation energy": 8.69, "adiabatic electron affinity": 2.35}}, {"species": "OEt", "name": "ethoxyl radical", "spins": {"OEt": "doublet", "OEt⁺": "singlet", "OEt⁻": "singlet"}, "in_ωB97M-V_eV": {"adiabatic ionisation energy, to OEt⁺ (rearranged)": 6.28, "adiabatic electron affinity": 1.55}, "notes": ["OEt⁺ has 1 stretched or broken C–H bond (1.89 Å) and 1 new O–H contact at a bonding distance (0.98 Å).", "In the search's def2-SVP, the lowest form with the neutral's bonds is a triplet 3.9 eV higher, which may not be a minimum."]}], "thresholds": [{"bond dissociation energy at 0 K": "MoCl2(OEt) → MoCl2 + OEt", "eV": {"ωB97M-V": 3.81, "PBE0-D3(BJ)": 3.73, "r²SCAN-D4": 3.78, "B2GP-PLYP-D3(BJ)": 4.01, "CCSD(T)": 3.98}, "agreement": "They agree on its sign, and span 0.28 eV (7% of ωB97M-V's).", "of_which_eV": {"zero-point": -0.18, "spin–orbit": 0.0}}, {"dissociative ionisation": "e⁻ + MoCl2(OEt) → MoCl2⁺ + OEt + 2 e⁻", "eV": {"ωB97M-V": 12.5, "PBE0-D3(BJ)": 12.37, "r²SCAN-D4": 12.31, "B2GP-PLYP-D3(BJ)": 12.57, "CCSD(T)": 12.6}, "agreement": "They agree on its sign, and span 0.29 eV (2% of ωB97M-V's).", "of_which_eV": {"zero-point": -0.17, "spin–orbit": -0.01}, "dissociation_energy_of_MoCl2(OEt)⁺_into_these_in_ωB97M-V_eV": 4.54}, {"dissociative ionisation": "e⁻ + MoCl2(OEt) → MoCl2 + OEt⁺ (rearranged) + 2 e⁻", "eV": {"ωB97M-V": 10.09, "PBE0-D3(BJ)": 10.14, "r²SCAN-D4": 10.22, "B2GP-PLYP-D3(BJ)": 10.29, "CCSD(T)": 10.29}, "agreement": "They agree on its sign, and span 0.20 eV (2% of ωB97M-V's).", "of_which_eV": {"zero-point": -0.06, "spin–orbit": 0.0}, "dissociation_energy_of_MoCl2(OEt)⁺_into_these_in_ωB97M-V_eV": 2.13}, {"dissociative attachment": "e⁻ + MoCl2(OEt) → MoCl2⁻ + OEt", "eV": {"ωB97M-V": 1.45, "PBE0-D3(BJ)": 1.35, "r²SCAN-D4": 1.45, "B2GP-PLYP-D3(BJ)": 1.65, "CCSD(T)": 1.53}, "agreement": "They agree on its sign, and span 0.30 eV (21% of ωB97M-V's).", "of_which_eV": {"zero-point": -0.19, "spin–orbit": 0.0}, "dissociation_energy_of_MoCl2(OEt)⁻_into_these_in_ωB97M-V_eV": 3.17}, {"dissociative attachment": "e⁻ + MoCl2(OEt) → MoCl2 + OEt⁻", "eV": {"ωB97M-V": 2.26, "PBE0-D3(BJ)": 2.27, "r²SCAN-D4": 2.29, "B2GP-PLYP-D3(BJ)": 2.4, "CCSD(T)": 2.32}, "agreement": "They agree on its sign, and span 0.14 eV (6% of ωB97M-V's).", "of_which_eV": {"zero-point": -0.17, "spin–orbit": 0.0}, "dissociation_energy_of_MoCl2(OEt)⁻_into_these_in_ωB97M-V_eV": 3.98}, {"ion pair": "e⁻ + MoCl2(OEt) → MoCl2⁻ + OEt⁺ (rearranged) + e⁻", "eV": {"ωB97M-V": 7.73, "PBE0-D3(BJ)": 7.76, "r²SCAN-D4": 7.89, "B2GP-PLYP-D3(BJ)": 7.93, "CCSD(T)": 7.84}, "agreement": "They agree on its sign, and span 0.20 eV (3% of ωB97M-V's).", "of_which_eV": {"zero-point": -0.07, "spin–orbit": 0.01}}]}], "notes": ["In ωB97M-V the lowest dissociative ionisation here is e⁻ + MoCl2(OEt) → MoCl2 + OEt⁺ (rearranged) + 2 e⁻, at 10.09 eV. It's the lowest in the other methods too.", "Of the thresholds given, the lowest whose ion keeps its own bonds is e⁻ + MoCl2(OEt) → MoCl(OEt)⁺ + Cl + 2 e⁻, at 11.58 eV.", "In ωB97M-V the lowest dissociative attachment here is e⁻ + MoCl2(OEt) → MoCl(OEt) + Cl⁻, at 0.66 eV. It's the lowest in the other methods too."]}, "structures": [{"species": "MoCl2(OEt)", "spin": "quartet", "⟨S²⟩_in_ωB97M-V": 3.76, "spins_relaxed": ["doublet", "quartet"], "starts_relaxed": {"by the learned potential": 66, "by DFT": 6}, "in_ωB97X-D3(BJ)": {"parts": [{"part": "Mo", "count": 1, "Hirshfeld_charge_e": 0.6, "Hirshfeld_spin": 2.65}, {"part": "Cl", "count": 2, "distances_Å": {"Mo–Cl": 2.271}, "Hirshfeld_charge_e": -0.25, "Hirshfeld_spin": 0.11}, {"part": "OEt", "count": 1, "distances_Å": {"Mo–O": 1.841}, "Hirshfeld_charge_e": -0.11, "Hirshfeld_spin": 0.12}], "angles_degrees": {"Cl–Mo–Cl": [123], "Cl–Mo–O": [118]}, "zero_point_energy_eV": 1.992, "atoms_Å": "Mo 0.000 0.000 0.000; Cl 1.269 0.177 -1.875; Cl -1.100 -1.904 0.571; C 2.061 0.368 2.309; C 1.061 1.511 2.277; O 0.092 1.360 1.237; H 2.779 0.522 3.118; H 2.622 0.308 1.371; H 1.559 -0.589 2.485; H 0.512 1.575 3.220; H 1.566 2.466 2.109"}}, {"species": "MoCl2(OEt)⁺", "spin": "triplet", "⟨S²⟩_in_ωB97M-V": 2.01, "spins_relaxed": ["singlet", "triplet", "quintet"], "electronic_energies_of_other_low_spins_over_this_one_eV": {"singlet": {"ωB97M-V": 0.24, "PBE0-D3(BJ)": 0.28, "r²SCAN-D4": 0.21, "B2GP-PLYP-D3(BJ)": 0.26, "note": "This is a mixture of spins (⟨S²⟩ is 0.83 in ωB97M-V), so the pure singlet's gap may differ much. It's probably about twice as large."}}, "starts_relaxed": {"by the learned potential": 56, "by DFT": 7}, "in_ωB97X-D3(BJ)": {"parts": [{"part": "Mo", "count": 1, "Hirshfeld_charge_e": 0.89, "Hirshfeld_spin": 1.81}, {"part": "Cl", "count": 2, "distances_Å": {"Mo–Cl": 2.189}, "Hirshfeld_charge_e": -0.04, "Hirshfeld_spin": 0.11}, {"part": "OEt", "count": 1, "distances_Å": {"Mo–O": 1.735}, "Hirshfeld_charge_e": 0.19, "Hirshfeld_spin": -0.03}], "angles_degrees": {"Cl–Mo–Cl": [114], "Cl–Mo–O": [122, 124]}, "zero_point_energy_eV": 1.992, "atoms_Å": "Mo 0.000 0.000 0.000; Cl 0.257 2.144 -0.356; Cl 0.239 -1.235 -1.791; C -0.849 0.271 3.739; C -0.693 -1.004 2.954; O -0.372 -0.692 1.548; H -1.085 0.006 4.773; H 0.074 0.853 3.741; H -1.669 0.879 3.351; H 0.139 -1.627 3.284; H -1.603 -1.601 2.894"}}, {"species": "MoCl2(OEt)⁻", "spin": "quintet", "⟨S²⟩_in_ωB97M-V": 6.01, "spins_relaxed": ["singlet", "triplet", "quintet"], "electronic_energies_of_other_low_spins_over_this_one_eV": {"triplet": {"ωB97M-V": 0.48, "PBE0-D3(BJ)": 0.6, "r²SCAN-D4": 0.55, "B2GP-PLYP-D3(BJ)": 0.46}}, "starts_relaxed": {"by the learned potential": 56, "by DFT": 7}, "in_ωB97X-D3(BJ)": {"parts": [{"part": "Mo", "count": 1, "Hirshfeld_charge_e": 0.32, "Hirshfeld_spin": 3.56}, {"part": "Cl", "count": 1, "distances_Å": {"Mo–Cl": 2.415}, "Hirshfeld_charge_e": -0.45, "Hirshfeld_spin": 0.12}, {"part": "Cl", "count": 1, "distances_Å": {"Mo–Cl": 2.422}, "Hirshfeld_charge_e": -0.43, "Hirshfeld_spin": 0.14}, {"part": "OEt", "count": 1, "distances_Å": {"Mo–O": 1.969}, "Hirshfeld_charge_e": -0.44, "Hirshfeld_spin": 0.17}], "angles_degrees": {"Cl–Mo–Cl": [147], "Cl–Mo–O": [97, 116]}, "zero_point_energy_eV": 1.95, "atoms_Å": "Mo 0.000 0.000 0.000; Cl 0.337 0.676 -2.294; Cl -0.974 -1.616 1.519; C 1.894 0.024 3.142; C 0.794 1.007 2.749; O 0.736 1.209 1.370; H 1.958 -0.079 4.232; H 2.861 0.371 2.763; H 1.679 -0.958 2.713; H -0.166 0.638 3.139; H 0.991 1.979 3.232"}}], "notes_on_the_results": {"doubts": ["OEt keeps 1 imaginary mode, of up to 64i cm⁻¹, which pushing the atoms that way didn't remove."]}, "run_times": ["search over shapes, conformers and spins, with the learned potential OrbMol-v2, 2 runs (10 to 11 atoms): 37 to 62 s each on 4 vCPUs (AMD EPYC, Intel Xeon).", "ωB97X-D3(BJ) relaxations of a neutral species, with its vibrations, and its single points in four functionals and with spin–orbit coupling, and its ions at that structure, its Hartree–Fock orbitals and its dipole in small fields, in PySCF, 2 runs (10 to 11 atoms): 1,209 to 2,175 s each on 8 vCPUs (AMD EPYC).", "CCSD(T) in a quadruple-zeta basis, in PySCF, 6 runs (11 atoms): 2,280 to 3,765 s each on 32 vCPUs (AMD EPYC, Intel Xeon).", "search over the ions' shapes, conformers and spins, with the learned potential OrbMol-v2, 4 runs (3 to 11 atoms): 19 to 71 s each on 4 vCPUs (AMD EPYC, Intel Xeon).", "ωB97X-D3(BJ) relaxations of a cation, with its vibrations, and its single points in four functionals and with spin–orbit coupling, in PySCF, 2 runs (10 to 11 atoms): 1,151 to 1,468 s each on 8 vCPUs (AMD EPYC).", "ωB97X-D3(BJ) relaxations of an anion, with its vibrations, and its single points in four functionals and with spin–orbit coupling, in PySCF, 2 runs (10 to 11 atoms): 1,146 to 1,838 s each on 8 vCPUs (AMD EPYC, Intel Xeon).", "CCSD(T) in a quadruple-zeta basis, in PySCF, 6 runs (10 atoms): 1,369 to 2,507 s each on 16 vCPUs (AMD EPYC, Intel Xeon).", "ωB97X-D3(BJ) relaxations of a neutral species, with its vibrations, and its single points in four functionals and with spin–orbit coupling, and its ions at that structure, its Hartree–Fock orbitals and its dipole in small fields, in PySCF, 3 runs (1 to 8 atoms): 20 to 558 s each on 4 vCPUs (AMD EPYC).", "CCSD(T) in a quadruple-zeta basis, in PySCF, 6 runs (1 to 8 atoms): 6 to 244 s each on 4 vCPUs (AMD EPYC).", "ωB97X-D3(BJ) relaxations of a cation, with its vibrations, and its single points in four functionals and with spin–orbit coupling, in PySCF, 3 runs (1 to 8 atoms): 14 to 493 s each on 4 vCPUs (AMD EPYC, Intel Xeon).", "ωB97X-D3(BJ) relaxations of an anion, with its vibrations, and its single points in four functionals and with spin–orbit coupling, in PySCF, 3 runs (1 to 8 atoms): 13 to 485 s each on 4 vCPUs (AMD EPYC, Intel Xeon).", "CCSD(T) in a quadruple-zeta basis, in PySCF, 6 runs (3 atoms): 232 to 439 s each on 8 vCPUs (AMD EPYC, Intel Xeon)."]}